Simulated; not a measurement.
{"formula": "Au3In2Sn2", "space_group": "C2/m", "property": "electric field gradients and quadrupole couplings", "method": {"name": "r²SCAN", "program": "dft", "known_error": "These runs use's own PAW data, which differ from the ground state's."}, "notes": ["The gradients are for atoms at rest. Vzz is the tensor's principal value of largest size. A coupling is the size of eQVzz/h, for the isotope's tabulated quadrupole moment Q (Stone, IAEA, INDC(NDS)-0833, 2021). A site's number counts its element's sites in the structure's order.", "Spin–orbit coupling is left out, which can move the gradients at and beside Au, In and Sn. In our tests it moved some heavy elements' by next to nothing, and Bi's in Bi₂Se₃ by over half."], "caution": "Some of these results are doubtful; see the notes after them.", "values": {"sites": {"Au1": {"Vzz_1e21_V_per_m2": 7.65, "asymmetry": 0.78, "Vzz_axis": "along c", "isotope": "197Au", "quadrupole_coupling_size_MHz": 101, "highest_NQR_line_MHz": 55.5}, "Au2": {"Vzz_1e21_V_per_m2": -10.9, "asymmetry": 0.63, "Vzz_axis": "at 51° to its shortest bond (to Sn)", "isotope": "197Au", "quadrupole_coupling_size_MHz": 144, "highest_NQR_line_MHz": 76.5}, "In": {"Vzz_1e21_V_per_m2": -6.51, "asymmetry": 0.66, "isotope": "115In", "quadrupole_coupling_size_MHz": 122, "highest_NQR_line_MHz": 19.5}, "Sn": {"Vzz_1e21_V_per_m2": 12.0, "asymmetry": 0.09}}}, "structure": {"cell": {"a": 13.158, "b": 4.295, "c": 6.753, "beta": 118.8}, "sites": [["Au", "2a", 0, 0, 0], ["Au", "4i", 0.2529, 0, 0.2717], ["In", "4i", 0.1083, 0, 0.4818], ["Sn", "4i", 0.373, 0, 0.0342]], "relaxed_in": "r²SCAN", "starting_structure": "a calculated one from the Alexandria database"}, "ground_state": {"method": "r²SCAN", "program": "dft", "energy_above_hull_meV_per_atom": 60, "magnetic_order": "none"}, "notes_on_the_results": {"notes": ["By Löwdin's projections in the DFT code, Au1's d orbitals hold 9.61 electrons, and dxy + dx²−y² − (dxz + dyz)/2 − dz² is −0.02, with z along the axis of Vzz; Au2's d orbitals hold 9.62 electrons, and dxy + dx²−y² − (dxz + dyz)/2 − dz² is +0.01, with z along the axis of Vzz. These counts move charge from anions to cations, so they compare only between sites with like neighbours, and to about 0.03 electron. A positive imbalance makes Vzz more positive, but uneven p orbitals, which aren't counted, often outweigh it.", "The gradient at Au1 and Au2 is less sure than the known error says. Those of linear gold(I) were 11 to 38% too small, and those of square-planar gold(III) up to 1.9 mm/s off, most of all where the measured one is near zero.", "At In and Sn, a coarser mesh of k-points may change the gradient by up to a quarter, or by 0.04 × 10²¹ V/m² where it is small."]}, "run_times": {"this_property": ["r²SCAN single point with electric field gradients (7 atoms, 2,400 k-points): 66 s on 16 vCPUs (Intel Xeon).", "r²SCAN single point with electric field gradients on a coarser k-mesh as a check (7 atoms, 1,250 k-points): 80 s on 4 vCPUs (Intel Xeon).", "r²SCAN single point (7 atoms, 576 k-points): 10 s on 16 vCPUs (Intel Xeon).", "Together these used 26 vCPU-minutes."]}}